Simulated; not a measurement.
{"material": "amorphous In₅₃Ge₂₈Ga₁₉ oxide", "nominal_atomic_percent": {"Ga": 7.2, "Ge": 10.61, "In": 20.08, "O": 62.12}, "how_its_cells_were_made": "The learned potential PET-MAD-S 1.6 cooled 6 melts of about 102 atoms (starting temperature 3200 to 3900 K) at 70 to 85 K/ps, with its pressure corrected to DFT's, to 45% of their starting temperature, and then to 300 K in a few ps. VASP, in r²SCAN+rVV10 without spin, then relaxed each glass's atoms and volume at 0 K. Springs kept the hot anions from pairing. So fast a quench leaves more disorder than a real glass has, and the composition may really crystallise or unmix.", "cell": "Number 2 of 6. One cell's values scatter about the glass's.", "atoms_in_the_cell": {"Ga": 8, "Ge": 11, "In": 20, "O": 64}, "structure": {"method": "A learned potential's quench, last relaxed in r²SCAN+rVV10 by our DFT code.", "cubic_cell_side_angstrom": 10.896, "positions_angstrom": {"Ga": [[5.36, 8.22, 0.47], [10.1, 8.49, 1.61], [4.68, 9.01, 8.04], [3.21, 5.94, 0.8], [8.15, 7.89, 9.75], [9.5, 5.27, 0.14], [2.24, 8.54, 1.48], [2.9, 2.97, 7.04]], "Ge": [[6.69, 8.82, 5.39], [1.72, 9.94, 7.63], [5.32, 6.3, 9.0], [4.51, 1.91, 3.09], [9.33, 7.42, 5.55], [5.4, 4.74, 2.96], [8.35, 10.79, 7.85], [8.15, 3.37, 5.5], [7.43, 10.11, 1.76], [8.26, 2.72, 10.01], [1.32, 4.13, 9.5]], "In": [[7.98, 2.74, 2.11], [9.36, 5.05, 7.69], [10.01, 0.16, 10.77], [7.72, 6.84, 2.57], [10.78, 1.84, 7.57], [2.92, 5.09, 4.43], [2.39, 6.53, 7.05], [1.16, 8.92, 4.57], [0.2, 2.94, 4.56], [0.13, 5.8, 3.03], [2.42, 0.75, 10.01], [0.47, 7.37, 9.63], [6.17, 3.48, 7.57], [4.15, 8.16, 3.8], [9.21, 0.09, 4.39], [5.99, 0.22, 10.16], [1.46, 3.4, 1.44], [1.43, 0.36, 2.24], [4.85, 3.29, 10.82], [5.6, 0.67, 6.06]], "O": [[10.5, 10.31, 1.76], [4.54, 3.51, 3.96], [0.67, 7.89, 2.66], [7.12, 7.53, 0.54], [7.13, 4.82, 2.94], [4.31, 7.19, 7.79], [9.77, 3.38, 6.24], [4.48, 6.77, 10.45], [9.47, 0.46, 6.58], [0.97, 1.59, 0.42], [3.95, 7.7, 1.74], [2.57, 7.36, 5.09], [4.71, 6.05, 3.91], [6.56, 2.25, 10.01], [7.38, 10.41, 5.33], [6.93, 6.83, 8.74], [8.05, 4.18, 0.32], [9.2, 6.43, 4.12], [3.27, 4.7, 6.49], [3.33, 10.28, 8.3], [5.44, 9.17, 9.7], [2.24, 5.26, 2.36], [2.79, 4.22, 10.76], [2.85, 1.98, 2.47], [5.1, 4.55, 8.98], [10.29, 6.65, 6.77], [7.45, 4.8, 6.23], [1.43, 2.29, 6.19], [0.19, 0.91, 3.93], [5.71, 9.87, 1.43], [2.22, 2.71, 8.78], [9.1, 1.98, 0.5], [5.76, 2.42, 1.91], [5.16, 9.3, 6.23], [0.91, 4.95, 4.81], [4.81, 4.89, 1.32], [7.89, 10.42, 0.08], [4.54, 2.17, 7.11], [9.08, 1.14, 9.03], [0.78, 0.13, 8.7], [9.6, 6.49, 1.52], [0.33, 4.65, 0.07], [7.05, 2.19, 6.15], [6.6, 0.17, 7.98], [6.22, 8.23, 3.81], [1.73, 10.27, 5.98], [8.65, 9.18, 8.44], [10.65, 3.58, 8.74], [4.77, 0.62, 4.16], [10.68, 3.72, 2.62], [2.17, 10.08, 0.54], [1.47, 5.69, 8.69], [10.03, 8.97, 5.02], [8.45, 8.84, 2.51], [4.26, 1.32, 10.6], [8.05, 3.68, 8.55], [1.42, 8.25, 7.99], [7.7, 7.67, 6.16], [2.61, 9.56, 3.18], [7.87, 0.58, 2.76], [9.44, 6.35, 9.5], [10.0, 8.67, 10.63], [8.72, 2.65, 4.03], [1.82, 7.16, 0.29]]}}, "density": {"method": "The volume that VASP's r²SCAN+rVV10 gave after the learned potential's quench.", "known_error": "It was 4% from the measured density (root mean square) in 45 oxide glasses and dense films.", "g_per_cm3": 6.0}, "thermal_conductivity": {"method": "Calculated by the harmonic theory of Allen and Feldman, in r²SCAN+rVV10 without spin, by our plane-wave PAW DFT code. That relaxed the cell's atoms again at its volume, to 0.003 eV/Å, and found its force constants by perturbation theory, at 500 eV and Γ. They were interpolated to 4×4×4 wavevectors, with the long-ranged forces of the Born charges. A mode's diffusivity sums its couplings to the others by the heat flux, and we gave that sum's delta function a Gaussian's standard deviation of 1 meV, which is four spacings of the lower half of the modes. The modes have Bose–Einstein statistics, and the structure is frozen at every temperature. Anharmonicity, the long free paths of sound waves, any electrons' heat and a film's interfaces are left out.", "known_error": "It usually reads low, and it failed its check on films. For about 55 bulk oxide glasses at room temperature, it gave a median 0.8 of the measured value, and 0.65 to 1.1 for eight in ten. About a quarter of those were measured as diffusivities, which we multiplied by our own heat capacities. For 19 oxide and nitride films the median was 0.8 too, but that range was 0.5 to 1.6, and it predicted the changes between one laboratory's films no better than assuming none. In–Zn and In–Ga–Zn oxides read 0.45 to 0.75, and no oxide of Hf or Zr could be checked. Other temperatures are nearly unchecked, and the cold values can be much lower still, as Si₃N₄'s was at 100 K.", "at_300_k_w_per_m_k": 0.727, "along_x_y_and_z_at_300_k_w_per_m_k": [0.694, 0.762, 0.724], "by_temperature_w_per_m_k": {"100 K": 0.415, "150 K": 0.543, "200 K": 0.628, "250 K": 0.686, "300 K": 0.727, "400 K": 0.777, "500 K": 0.804, "600 K": 0.821}}, "dielectric_response": {"method": "Perturbation theory in r²SCAN+rVV10 by our DFT code, on a shifted 2×2×2 mesh, with the ions' part from the harmonic modes at Γ. One soft mode can dominate that part in a cell.", "known_error": "These weren't themselves checked against measurements. In 356 oxide cells both constants were a median 2% above those of a method in VASP, whose static constant erred by about 25% against measured oxides. That one was 1.6 to 1.8 times too high for five of nine films with much La or Zr, and only 0.4 to 0.6 of the four highest measured constants, those of Nb₂O₅, SrTa₂O₆, LaLuO₃ and a bismuth borate.", "electronic_dielectric_constant": 3.94, "static_dielectric_constant": 13.6, "mean_born_charges_e": {"Ga": 3.04, "Ge": 3.35, "In": 3.33, "O": -2.0}}, "run_times": ["r²SCAN+rVV10 relaxation, perturbation theory with a field and Allen–Feldman sums in our DFT code (103 atoms): 810 s on 16 vCPUs (AMD EPYC)."]}